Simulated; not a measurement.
{"formula": "HfRhPdAl", "space_group": "F-43m", "property": "relaxed structure and formation energy", "method": {"name": "r²SCAN", "program": "dft", "known_error": "On alloys and other crystals with few anions or none in our tests, it missed measured formation enthalpies by 0.05 eV per atom and volumes by 1.5% on average. Its competing phases and elements may have used any of our builds. Put on one zero, their energies agreed within 0.13 meV per atom in nine of ten, but about one magnetic run in fifty ended in another state."}, "notes": ["A learned potential took the relaxation's first steps, and DFT finished it. No distortion of lower symmetry was looked for, except any that an order of spins or orbitals brings, so the crystal may be unstable against one.", "The values with spin–orbit coupling rest on a further run, with no atom moved. All the others leave it out.", "The hull is built from a list of measured and predicted phases of these elements, in the same method. Most of those were relaxed by a learned potential and then loosely by DFT, which in a few left the potential's cell as it was.", "In our tests the cohesive energies of 22 transition metals missed by 0.4 eV per atom on average, and a compound carries its elements' errors in proportion.", "The states at the Fermi level are averaged over about 0.1 eV.", "The formation energy is relative to hcp Hf, fcc Rh, fcc Pd (ferromagnetic in r²SCAN, unlike the real metal; the moments lower that metal by about 10 meV per Pd atom) and fcc Al.", "Our list of phases has no other structure of this formula, so none was compared."], "values": {"formation_energy_eV_per_atom": -0.925, "energy_above_hull_meV_per_atom": 39, "cohesive_energy_eV_per_atom": 5.8, "band_gap_eV": 0.0, "states_at_fermi_level_per_eV_per_atom": 0.56, "unenhanced_sommerfeld_coefficient_mJ_per_K2_per_mol_of_atoms": 1.32, "density_g_per_cm3": 10.87, "volume_Å3_per_atom": 15.84, "magnetic_order": "none", "formation_energy_with_spin_orbit_eV_per_atom": -0.927, "band_gap_with_spin_orbit_eV": 0.0, "states_at_fermi_level_with_spin_orbit_per_eV_per_atom": 0.55, "dimensions_of_bonding": 3, "is_polar": false, "nearest_neighbours_Å": {"Hf–Pd": 2.74, "Hf–Rh": 2.74, "Rh–Al": 2.74}, "neighbours": {"Hf": "4 Rh at 2.74 Å, 4 Pd at 2.74 Å and 6 Al at 3.16 Å", "Rh": "4 Hf at 2.74 Å, 4 Al at 2.74 Å and 6 Pd at 3.16 Å", "Pd": "4 Hf at 2.74 Å, 4 Al at 2.74 Å and 6 Rh at 3.16 Å", "Al": "4 Rh at 2.74 Å, 4 Pd at 2.74 Å and 6 Hf at 3.16 Å"}, "lowest_mixture_of_other_formulas": [{"formula": "Pd2HfAl", "space_group": "Fm-3m", "share_of_atoms": 0.5, "formation_energy_eV_per_atom": -0.834, "structure_is_from": "the Materials Project"}, {"formula": "Rh2HfAl", "space_group": "I4/mmm", "share_of_atoms": 0.5, "formation_energy_eV_per_atom": -1.094, "structure_is_from": "OQMD"}], "energy_above_that_mixture_meV_per_atom": 39}, "structure": {"cell": {"a": 6.328}, "sites": [["Hf", "4a", 0, 0, 0], ["Rh", "4c", 0.25, 0.25, 0.25], ["Pd", "4d", 0.75, 0.75, 0.75], ["Al", "4b", 0.5, 0.5, 0.5]], "relaxed_in": "r²SCAN", "before_relaxation": {"source": "a calculated one from the Open Quantum Materials Database", "space_group": "F-43m", "cell": {"a": 6.361}, "sites": [["Hf", "4a", 0, 0, 0], ["Rh", "4c", 0.25, 0.25, 0.25], ["Pd", "4d", 0.75, 0.75, 0.75], ["Al", "4b", 0.5, 0.5, 0.5]]}}, "notes_on_the_results": {"notes": ["No lower state came from starting with parallel or opposed spins."]}, "run_times": {"relaxation_and_ground_state": ["The learned potential PET-MAD, first guess at the structure, which DFT may not use (4 atoms): 11 s on 4 vCPUs (Intel Xeon).", "r²SCAN single point, 7 runs: from 5 s (4 atoms, 5×5×5 k-mesh, spin-polarised) to 19 s (8 atoms, 256 k-points, spin-polarised, light settings) on 4 vCPUs (AMD EPYC), summing to 70 s.", "r²SCAN relaxation, 2 runs (4 atoms, 4 steps): 10 s (9×9×9 k-mesh) and 18 s (15×15×15 k-mesh) on 4 vCPUs (AMD EPYC).", "r²SCAN single point with band energies (4 atoms, 9×9×9 k-mesh, bands at 132 k-points): 12 s on 4 vCPUs (AMD EPYC).", "r²SCAN single point with density of states (4 atoms, 13×13×13 k-mesh): 10 s on 4 vCPUs (AMD EPYC).", "r²SCAN+SOC single point with density of states (4 atoms, 13×13×13 k-mesh): 13 s on 16 vCPUs (AMD EPYC).", "Together these used 12 vCPU-minutes."]}}